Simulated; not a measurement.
{"formula": "MgAu2ZnAl", "space_group": "P3m1", "property": "Bader charges", "method": {"name": "r²SCAN, with Bader's analysis of the density", "program": "our DFT code", "known_error": "In our tests on over 100 crystals, our DFT code's and VASP's mean charges of an element differed by 0.01 e in the median, and by about 0.3 e at most, in perchlorates, where our DFT code's match a calculation with all the electrons."}, "notes": ["Sites are numbered by element in the order of the structure's list, and are given only where an element's atoms differ by 0.05 e or more.", "A Bader charge is not an oxidation state: in a salt it's usually smaller, and in an alloy it also counts how the atoms share the space.", "Our own script averages the atoms' charges, and gives any maximum of the density on a bond between two like atoms of a non-metal or metalloid to those atoms.", "Electrons between the atoms, as in an electride, count as an atom's unless the density has a maximum there.", "The values leave out spin–orbit coupling."], "values": {"mean_charges_e": {"Mg": 1.62, "Au": -1.85, "Zn": 0.41, "Al": 1.67}, "charges_of_unlike_sites_e": {"Au1": -1.9, "Au2": -1.8}, "mean_basin_volumes_Å3": {"Mg": 5.9, "Au": 29.8, "Zn": 14.9, "Al": 9.7}}, "structure": {"cell": {"a": 4.461, "c": 5.22}, "sites": [["Mg", "1a", 0, 0, 0], ["Au", "1b", "1/3", "2/3", 0.182], ["Au", "1c", "2/3", "1/3", 0.8416], ["Zn", "1b", "1/3", "2/3", 0.6662], ["Al", "1c", "2/3", "1/3", 0.36]], "relaxed_in": "r²SCAN", "starting_structure": "a calculated one from the Alexandria database"}, "ground_state": {"method": "r²SCAN", "program": "our DFT code", "energy_above_hull_meV_per_atom": 16, "magnetic_order": "none"}, "run_times": {"this_property": ["Our DFT code, r²SCAN single point with Bader charges (5 atoms, 1,152 k-points): 19 s on 4 vCPUs (AMD EPYC)."]}}